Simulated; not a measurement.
{"formula": "BPO4", "space_group": "I-4", "property": "band gap under pressure", "method": {"name": "r²SCAN, from cells of slightly less and more volume with the shape and atoms relaxed, at 0 K", "program": "dft", "known_error": "In our tests of r²SCAN on nine mostly stiff crystals without moments, the gap's dE/d ln V was on average 1.0 eV from the measured one and its dE/dP 7 meV per GPa, though a soft crystal's error per GPa can be many times that."}, "notes": ["The remaining notes are on the crystal's structure and ground state.", "The gap in r²SCAN is typically 20 to 30% too narrow, by our tests."], "values": {"gap_slope_with_pressure_meV_per_GPa": 70.3, "gap_slope_with_log_volume_eV": -4.21, "least_direct_gap_slope_with_log_volume_eV": -7.07, "hydrostatic_bulk_modulus_GPa": 60.0}, "structure": {"cell": {"a": 4.352, "c": 6.659}, "sites": [["B", "2a", 0, 0, 0], ["P", "2c", 0, 0.5, 0.25], ["O", "8g", 0.1387, 0.2414, 0.1231]], "relaxed_in": "r²SCAN", "starting_structure": "a measured one from the Crystallography Open Database"}, "measured": ["The measured bulk modulus is 56 ± 3 GPa, from lattice parameters under pressure (quoted by Cairns and Goodwin, Physical Chemistry Chemical Physics, 2015).", "Crystals usually soften as they warm, so a modulus that is measured at room temperature tends to lie below the true one at 0 K."], "ground_state": {"method": "r²SCAN", "program": "dft", "energy_above_hull_meV_per_atom": 0, "band_gap_eV": 8.26, "magnetic_order": "none"}, "notes_on_the_results": {"notes": ["With 2% less and more volume (steps of 0.02 in ln V), and the shape and atoms relaxed, the pressure changes by +1.23 and −1.17 GPa, which is a bulk modulus of 60.0 GPa. Each 1% of volume changes a by 0.46% and c by 0.07%.", "The r²SCAN gap changes by +85 meV when squeezed and by −83 meV when stretched, so dE/d ln V is −4.21 eV and dE/dP is 70.3 meV per GPa.", "The least direct gap changes by +142 meV when squeezed and by −141 meV when stretched, so its dE/d ln V is −7.07 eV and its dE/dP is 117.9 meV per GPa."]}, "run_times": {"this_property": ["r²SCAN relaxation in a fixed cell, 5 runs (6 atoms, 576 k-points): from 7 s (1 step) to 27 s (5 steps) on 4 vCPUs (AMD EPYC), summing to 82 s.", "r²SCAN single point with band energies, 3 runs (6 atoms, bands at 62 k-points): from 3 s (144 k-points) to 3 s (128 k-points) on 4 vCPUs (AMD EPYC), summing to 9 s.", "Together these used 6.1 vCPU-minutes."]}}